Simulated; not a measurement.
{"formula": "BiPdTe", "space_group": "P2_13", "property": "surface energy and work function", "of": {"face": "(1 1 1)", "terminations": ["half a plane of Bi, with Te at 0.95 Å beneath it as cut", "half a plane of Bi, with 3 Te at 0.99 Å beneath it as cut"]}, "method": {"name": "r²SCAN+rVV10 on a slab", "program": "dft", "known_error": "In our r²SCAN tests, work functions were 0.2 eV too low on average and up to 0.7 (37 faces of 16 crystals), and five elements' mean surface energies within 21% of measurement; compounds' are untested."}, "notes": ["The surface stress is rough: in our test on one face of a metal, it went from 0.8 to 1.9 N/m with the mesh and the thickness.", "The cut leaves half of one plane on each side, and a face that ends in a whole plane can have very different values.", "The cut breaks 5.8 Bi–Pd (2.78 Å), 3.9 Pd–Te (2.75 Å) and 3.2 Bi–Te (2.98 Å) bonds per nm², besides 15.5 Bi–Te (3.69 to 3.75 Å) contacts, for the two new faces together.", "The slab's two sides differ, so its energy and stress are their means, and any pair of numbers is in the order of the terminations.", "The slab is bare and stoichiometric. A learned potential (PET-OMat) chose its cut and starting positions, from which r²SCAN+rVV10 relaxed it, with its middle held. A reconstruction may have been missed, and no other thickness was tried.", "The values leave out spin–orbit coupling."], "caution": "Some of these results are doubtful; see the notes after them.", "structure": {"cell": {"a": 6.688}, "sites": [["Bi", "4a", 0.3688, 0.3688, 0.3688], ["Pd", "4a", 0.0038, 0.0038, 0.0038], ["Te", "4a", 0.626, 0.626, 0.626]], "relaxed_in": "r²SCAN+rVV10", "starting_structure": "a calculated one from the Materials Project", "slab": {"atoms": 72, "thickness_A": 11.6, "surface_cell": {"a": 9.46, "b": 16.38, "gamma": 90.0}}}, "values": {"mean_surface_energy_J_per_m2": 0.89, "work_function_eV": [4.4, 4.64], "mean_tensile_surface_stress_averaged_over_directions_N_per_m": 1.0, "outer_atoms_move_out_from_slab_middle_A": [{"Bi": {"least": -0.28, "greatest": -0.07}}, {"Bi": -0.25}]}, "ground_state": {"method": "r²SCAN+rVV10", "program": "dft", "energy_above_hull_meV_per_atom": 0, "magnetic_order": "none"}, "notes_on_the_results": {"notes": ["Relaxing forms new Bi–Pd bonds of 2.89 Å in place of severed ones.", "It moves Bi atoms by up to 1.3 Å, so the values are of a face that has rearranged, and may no longer end as it was cut.", "Another cut of this face gives 0.93 J/m², as the mean of its two sides.", "Another cut of this face gives 0.9 J/m², as the mean of its two sides."]}, "run_times": {"this_property": ["The learned potential PET-OMat, first guess at the structure, which DFT may not use (12 atoms): 11 s on 4 vCPUs (AMD EPYC).", "The learned potential PET-OMat, screening and relaxations of candidate slabs, 3 runs (at most 112 atoms): from 1.9 min (1 face) to 5.0 min (7 faces) on 16 vCPUs (AMD EPYC), summing to 9.1 min.", "r²SCAN+rVV10 relaxation in a fixed cell, 7 runs (cell with vacuum): from 47 s (36 atoms, 16 k-points, 5 steps) to 7.6 min (72 atoms, 12 k-points, 8 steps) on 16 vCPUs (AMD EPYC), summing to 22 min.", "r²SCAN+rVV10 single point, 11 runs: from 32 s (12 atoms, 810 k-points) to 4.9 min (72 atoms, 24 k-points, cell with vacuum) on 16 vCPUs (AMD EPYC), summing to 21 min.", "Together these used 14 vCPU-hours.", "These runs were for 7 cuts of its faces together."]}}